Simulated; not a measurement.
{"formula": "Cr3FeAs4", "space_group": "P2/m", "property": "a calculation that gave no result", "of": {"calculation": "magnetocrystalline anisotropy", "settings": {"functional": "r2SCAN", "self-consistent": false}}, "method": {"name": "magnetocrystalline anisotropy, for the crystal as relaxed in r²SCAN", "program": "dft"}, "notes": ["The remaining notes are on the crystal's structure and ground state.", "r²SCAN puts the magnetic metals Cr, Fe and Co too low in energy beside many of their compounds, so one that has been made can seem unstable, most of all where that element is among its competing phases.", "r²SCAN can give a metal moments that are too large, or that the real one lacks, and can choose the wrong order.", "r²SCAN's large moments on Cr made several metals' volumes over 5% too large in our tests."], "structure": {"cell": {"a": 5.51, "b": 3.712, "c": 6.507, "beta": 90.12}, "sites": [["Cr", "1a", 0, 0, 0], ["Cr", "1d", 0.5, 0, 0], ["Cr", "1f", 0, 0.5, 0.5], ["Fe", "1h", 0.5, 0.5, 0.5], ["As", "2m", 0.2541, 0, 0.6685], ["As", "2n", 0.2527, 0.5, 0.1685]], "relaxed_in": "r²SCAN", "starting_structure": "a calculated one from the Materials Project"}, "ground_state": {"method": "r²SCAN", "program": "dft", "energy_above_hull_meV_per_atom": 33, "magnetic_order": "ferrimagnetic"}, "notes_on_the_results": {"notes": ["The anisotropy is not settled, since spin–orbit coupling cants the spins or mixes the levels too strongly for second variation to hold. Second variation gives K = 2.83 MJ/m³, which isn't given as a value. Spin–orbit coupling is added to the collinear state by second variation. In r²SCAN the spin moments within atomic spheres are Cr1 3.03, Cr2 −2.62, Cr3 2.96, Fe 3.04, As1 −0.06, As2 −0.05 μB. The net spin moment gives μ₀M = 0.57 T. The magnetic atoms are taken to be those of Cr1, Cr2, Cr3 and Fe. The finest k-mesh has 8,100 points, with 83 empty bands and a smearing of 0.1 eV.", "The remaining notes are on the crystal's structure and ground state.", "The crystal's relaxation began in space group Pm with 8 atoms in the primitive cell, and ended within 0.03 Å of the higher symmetry of space group P2/m."]}, "run_times": {"this_calculation": ["r²SCAN single point with force-theorem magnetic anisotropy, 3 runs (8 atoms, 300 k-points, spin-polarised): from 2.1 min to 12 min (8,100-point k-mesh for the non-self-consistent bands) on 16 vCPUs (AMD EPYC), summing to 19 min.", "pymatgen, Ewald sums of magnetic dipoles: 1 s on 4 vCPUs (AMD EPYC).", "Together these used 5.1 vCPU-hours."]}}